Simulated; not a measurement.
{"formula": "Pr2(HPO3)3·H2O", "space_group": "P2_1/c", "property": "band gap under pressure", "method": {"name": "r²SCAN, from cells of slightly less and more volume with the shape and atoms relaxed, at 0 K", "program": "our DFT code", "known_error": "In our tests of r²SCAN on nine mostly stiff crystals without moments, the gap's dE/d ln V was on average 1.0 eV from the measured one and its dE/dP 7 meV per GPa, though a soft crystal's error per GPa can be many times that; none of those tests used our PAW files with 4f in the core."}, "notes": ["With 4f held in the core, the band edges are those of the other electrons, and the real crystal may have a 4f level between them.", "The remaining notes are on the crystal's structure and ground state.", "Pr is calculated as trivalent, with its 4f electrons held in the core, so their moment and levels are left out. Its PAW file is pslibrary's, regenerated with an added f projector that was set by agreement with VASP.", "Pr's filled 4f level can really lie above the anions' bands, and narrow the gap greatly.", "The gap in r²SCAN is usually too narrow, unless a real 4f level lies inside it."], "structure": {"cell": {"a": 9.631, "b": 8.043, "c": 13.609, "beta": 113.49}, "sites": [["Pr", "4e", 0.0903, 0.2131, 0.462], ["Pr", "4e", 0.317, 0.079, 0.2676], ["H", "4e", 0.1439, 0.7453, 0.3336], ["H", "4e", 0.2788, 0.0714, 0.83], ["H", "4e", 0.3056, 0.7296, 0.5212], ["H", "4e", 0.3606, 0.0308, 0.7516], ["H", "4e", 0.4972, 0.1074, 0.0204], ["P", "4e", 0.0447, 0.6158, 0.3286], ["P", "4e", 0.2679, 0.6951, 0.1], ["P", "4e", 0.4446, 0.2488, 0.0542], ["O", "4e", 0.057, 0.1681, 0.1144], ["O", "4e", 0.061, 0.0883, 0.2897], ["O", "4e", 0.14, 0.0362, 0.8796], ["O", "4e", 0.1444, 0.564, 0.0445], ["O", "4e", 0.1925, 0.6719, 0.6434], ["O", "4e", 0.3361, 0.1894, 0.1053], ["O", "4e", 0.3451, 0.1167, 0.7974], ["O", "4e", 0.3431, 0.1556, 0.453], ["O", "4e", 0.4115, 0.6181, 0.1809], ["O", "4e", 0.4179, 0.66, 0.8707]], "relaxed_in": "r²SCAN", "starting_structure": "a calculated one from the Materials Project"}, "values": {"gap_slope_with_pressure_meV_per_GPa": 27.2, "gap_slope_with_log_volume_eV": -1.39, "least_direct_gap_slope_with_log_volume_eV": -1.41, "hydrostatic_bulk_modulus_GPa": 51.2}, "ground_state": {"method": "r²SCAN", "program": "our DFT code", "energy_above_hull_meV_per_atom": 29, "band_gap_eV": 6.24, "magnetic_order_without_4f_moments": "none"}, "notes_on_the_results": {"notes": ["With 2% less and more volume (steps of 0.02 in ln V), and the shape and atoms relaxed, the pressure changes by +1.07 and −0.97 GPa, which is a bulk modulus of 51.2 GPa. Each 1% of volume changes a by 0.31%, b by 0.57% and c by 0.12%, and the angles too.", "The r²SCAN gap changes by +25 meV when squeezed and by −30 meV when stretched, so dE/d ln V is −1.39 eV and dE/dP is 27.2 meV per GPa.", "The least direct gap changes by +27 meV when squeezed and by −29 meV when stretched, so its dE/d ln V is −1.41 eV and its dE/dP is 27.5 meV per GPa."]}, "run_times": {"this_property": ["Our DFT code, r²SCAN relaxation in a fixed cell, 7 runs (80 atoms, 40 k-points): from 51 s to 3.7 min (both of those: 7 steps) on 16 vCPUs, summing to 13 min.", "Our DFT code, r²SCAN single point with band energies, 3 runs (80 atoms, 12 k-points, bands at 24 k-points): 15 to 51 s each on 16 vCPUs, summing to 1.7 min.", "Together these used 4.0 vCPU-hours."]}}